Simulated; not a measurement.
{"reaction": "[Hg(H₂O)₆]²⁺ + C₆H₄N₃⁻ ⇌ [Hg(C₆H₅N₃)(OH)(H₂O)]⁺ + 4 H₂O", "what": "Binding of C₆H₄N₃⁻, to give Hg(II) with 1 × benzotriazole, at a net charge of +1", "ligand": {"name": "benzotriazole", "as_a_neutral_molecule": "C₆H₅N₃", "SMILES_without_its_movable_protons,_and_with_its_donors_numbered": "c12ccccc1[n-:1][n:2][n:3]2"}, "about": "An equilibrium in water at 25 °C and infinite dilution, of the sort that decides what wet etches, cleans and polishes dissolve and keep in solution. A complex here has one central atom, and is given in its lowest form found, with whatever number of bound waters that has. Ions and ligands are crossed to fill series, so many of these species would really precipitate, polymerise or react further, or form too slowly to be seen, and none of that is considered.", "series": ["Binding of C₆H₄N₃⁻, to give M(II) with 1 × benzotriazole, at a net charge of +1", "Binding of L, with a charge of −1, to give Hg(II) with 1 × L, at a net charge of +1", "Binding of C₆H₄N₃⁻, to give Hg(II) with n × benzotriazole, at a net charge of +2 − n"], "method": {"solvent": "There are two models of the water, both inside a continuum. The fuller one gives each solute 12 explicit outer waters, beyond any that are bound to its centre. The other has no outer waters. The continuum has no hydrogen bonds, and hydrates small or highly charged ions too weakly, so without outer waters a reaction that neutralises charge is often too favourable by many powers of ten.", "structures": "The learned potential OrbMol-v2, with a cheap continuum and corrections from DFT, searched the number of bound waters, the donors, the protons' places, the shape and the conformation. The lowest forms were then relaxed in B3LYP-D4 by PySCF, in C-PCM water with SMD's radii, with def2-SVP on H to F, def2-TZVP on heavier atoms (less the main groups' f functions), and diffuse functions on N, chalcogens and halogens. They were ranked by their free energy in ωB97M-V, the main method, less 8 kJ/mol for each bound water, which is our estimate of its gain from outer waters. The lowest was given outer waters, as were any close second and any likely form with one or two more bound waters, which may last only among outer ones. The lowest of those was then taken, by that method and the potential's vibrations, or by DFT's own where those were in doubt. It's used in every method. The model with no outer waters uses the form from which that cluster was begun, which needn't be its own lowest. Except under its clusters, a species is described below as it is with no outer waters.", "outer_waters": "The learned potential searched about 250 arrangements of the outer waters on that form, and B3LYP-D4 relaxed the whole of the likeliest cluster in which the solute keeps its protons and ligands. Its vibrations are from one-sided differences of DFT's forces, less the potential's estimate of their anharmonic error. A solute X has the chemical potential of X(H₂O)₁₂, less that of (H₂O)₁₂ at a twelfth of the liquid's concentration. One minimum so stands for the liquid's many arrangements. Bound waters may come off as it relaxes, which leaves more than 12 outer ones, and those further ones are subtracted at water's own chemical potential. The solute's conformation isn't searched again among the waters, so it may keep an inner hydrogen bond that they would really open. A free ligand, or an ion with only water's ligands, usually has the mean of two or three independent searches. Any CCSD(T) value with outer waters is ωB97M-V's, plus what CCSD(T) changes in the reaction without them, in which each proton is for this counted as H₃O⁺ less H₂O. There is none if a species has another form among the waters.", "free_energies": "All methods share the terms for nuclear motion: a rigid rotor with B3LYP-D4's unscaled harmonic vibrations, from differences of its forces, with Grimme's free-rotor entropy for modes under about 100 cm⁻¹. Small imaginary wavenumbers, which waters' nearly free turns often give, count as real. The terms include the spin's multiplicity and the symmetry number, which for a complex and its clusters is that of its donors on the nearest ideal polyhedron, halved if it's chiral and its ligand isn't. A linear complex has the whole molecule's, if that is larger. Other forms, conformers and orbital degeneracy aren't counted. Solutes are at 1 mol/L, and water is the pure liquid.", "energies": "Final energies are single points by PySCF, in the def2-TZVPD basis with density fitting, in SMD's continuum of water at 25 °C, with SMD18's radii for Br and I and at least 2 Å for each metal. Elements past Kr have def2's scalar-relativistic core potentials, and there is no other relativity, no spin–orbit coupling and no counterpoise correction. The second continuum is C-PCM, with 1.2 times the van der Waals radii (1.32 Å for H, and at least 2.4 Å for metals) and no surface tensions. The values in a vacuum are on the same structures. There most ions with two or more negative charges don't bind their last electrons, which only the basis holds in. CCSD(T) is a composite estimate of its basis limit in a vacuum, with ωB97M-V's solvation energy added: Hartree–Fock in quadruple zeta, MP2's correlation extrapolated from triple and quadruple zeta (both by PySCF), and Psi4's DLPNO-CCSD(T) less its local MP2 in triple zeta, with its normal cut-offs, but for a tight one on pairs and looser ones on triples. The bases are jun-cc-pV(n+d)Z for H, B to F and Al to Cl, cc-pwCVnZ for the d block, and aug-cc-pwCVnZ less its highest diffuse shell for the heavier p block, with core potentials from Cu on. The d block's outer cores and the heavier p block's d shells are correlated, and other cores are frozen. On 14 small reactions of ours, the local approximation was 0.014 eV (0.6% of their mean size) from canonical CCSD(T) on average, and at most 0.04 eV (3%), and bound every complex a little too weakly.", "water": "With outer waters, a water molecule's chemical potential is the step from (H₂O)₁₂ to (H₂O)₁₃, by the means of about 16 searches of each. Without them, it's that of one molecule in the continuum, at 55.34 mol/L.", "properties": "Charges, spins and Wiberg's bond orders are of ωB97M-V's orbitals in SMD, in intrinsic atomic orbitals that are built on the free atoms' Hartree–Fock orbitals. The frontier levels are that calculation's too, where the lowest empty one is often a diffuse state, and the dipole is about the centre of mass.", "tests": "Of 464 species that were searched again with twice the starts, 13 came out over 14 kJ/mol lower with outer waters, which is 2.5 powers of ten in a constant, and 13 as much higher. The largest fall was 25 kJ/mol. Of 925 searches of outer waters on ions that had several, 1 ended over 25 kJ/mol above their middle one, or the lower of two. Such a stray is left out, but wouldn't be noticed in a complex with a ligand, which nearly always has only one. In 189 reactions with no outer waters, ωB97M-V/def2-QZVPPD was 2.9 kJ/mol from the main method on average (4.2% of their free energies' mean size). In 189 reactions with no outer waters, ωB97M-V by Psi4 was 0.9 kJ/mol from the main method on average (1.3% of their free energies' mean size).", "runs": "The runs below include those on rival forms, whose warnings needn't apply to the forms that are used."}, "results": [{"model": "with 12 outer waters", "equation": "[Hg(H₂O)₆]²⁺ + C₆H₄N₃⁻ ⇌ [Hg(C₆H₅N₃)(OH)(H₂O)]⁺ + 4 H₂O", "known_error": "Against 553 binding constants that were measured, or follow from measured constants, ωB97M-V's values with 12 outer waters were 2.5 powers of ten off on average (50% of their mean size), with a mean error of +1.8. The other methods' average misses were: PBE0-D3(BJ) 3.3, r²SCAN-D4 2.9, CCSD(T) 2.5 (on 131). Between like-charged cases that differ only in the ion or the ligand, the 2741 changes were off by 67% of their measured mean size, and 92% of the 1754 of a power of ten or more had the right sign. Within one oxidation state, the 2708 changes were off by 67% of their measured mean size, and 92% of the 1736 of a power of ten or more had the right sign. The check of ωB97M-V, whose marks were 2 powers of ten, 50% and 85%, was missed. For the 270 with a ligand that we class, like this one, as binding by one donor, the mean error was +0.3, with a standard deviation of 1.9. For the 137 with this case's charges, the mean error was +1.3, with a standard deviation of 2.0. For the 16 with this ion, the mean error was +0.4, with a standard deviation of 3.3. Too few have this ligand to give an error for those.", "scatter": "Independent searches of one solute's outer waters scatter by about 6 kJ/mol, which here is a standard deviation of about 1.4 in the value.", "log₁₀ K of binding": {"ωB97M-V": 8.4, "PBE0-D3(BJ)": 10.7, "r²SCAN-D4": 9.4}, "agreement": "The 3 methods agree in sign, and span 2.3, or 27% of ωB97M-V's value. They share the structures and the model of the water, whose errors aren't in that spread."}, {"model": "with no outer waters", "equation": "[Hg(H₂O)₆]²⁺ + C₆H₄N₃⁻ ⇌ [Hg(C₆H₅N₃)(OH)(H₂O)₂]⁺ + 3 H₂O", "known_error": "Against 553 binding constants that were measured, or follow from measured constants, ωB97M-V's values with no outer waters were 9.3 powers of ten off on average (185% of their mean size), with a mean error of +9.3. The other methods' average misses were: PBE0-D3(BJ) 10.0, r²SCAN-D4 10.1, LC-ωPBE-D3(BJ) 10.4, CCSD(T) 9.1 (on 188). Between like-charged cases that differ only in the ion or the ligand, the 2741 changes were off by 121% of their measured mean size, and 93% of the 1754 of a power of ten or more had the right sign. Within one oxidation state, the 2708 changes were off by 120% of their measured mean size, and 93% of the 1736 of a power of ten or more had the right sign. The check of ωB97M-V, whose marks were 2 powers of ten, 50% and 85%, was missed. For the 270 with a ligand that we class, like this one, as binding by one donor, the mean error was +6.9, with a standard deviation of 5.1. For the 137 with this case's charges, the mean error was +7.7, with a standard deviation of 4.2. For the 16 with this ion, the mean error was +5.6, with a standard deviation of 5.1. Too few have this ligand to give an error for those.", "log₁₀ K of binding": {"ωB97M-V": 16.7, "PBE0-D3(BJ)": 20.7, "r²SCAN-D4": 18.7, "LC-ωPBE-D3(BJ)": 21.6, "CCSD(T)": 21.7}, "agreement": "The 5 methods agree in sign, and span 5.0, or 30% of ωB97M-V's value. They share the structures and the model of the water, whose errors aren't in that spread.", "in_another_continuum": {"ωB97M-V in C-PCM": 18.7}}], "free_energy's_parts_kJ_per_mol": {"ωB97M-V energy in a vacuum": -833.4, "ωB97M-V SMD solvation": 772.2, "B3LYP-D4 nuclear motion, with spin and symmetry": -34.2, "total with no outer waters": -95.3, "ωB97M-V change to the model with outer waters": 47.1, "total with 12 outer waters": -48.2}, "species": [{"species": "[Hg(H₂O)₆]²⁺", "spin": "singlet", "coordination_number": 6, "shape": "octahedral", "bonds_to_the_centre": [{"donor": "H₂O", "B3LYP-D4_lengths_Å": [2.402, 2.407, 2.409, 2.412, 2.415, 2.415], "ωB97M-V_bond_orders": [0.13, 0.12, 0.12, 0.12, 0.12, 0.12]}], "ωB97M-V_charges_e": {"Hg": 1.53, "H₂O, on average": 0.08}, "most_positive_proton": {"on": "O", "ωB97M-V_charge_e": 0.434, "B3LYP-D4_bond_length_Å": 0.972}, "ωB97M-V_levels_eV": {"highest filled": -11.367, "lowest empty": -0.404}, "ωB97M-V_dipole_D": 6.81, "ωB97M-V_SMD_solvation_energy_kJ_per_mol": -915.9, "CCSD_T1_diagnostic": 0.012, "B3LYP-D4_zero_point_energy_kJ_per_mol": 376.8, "B3LYP-D4_symmetric_stretch_of_the_bonds_to_the_centre_cm⁻¹": 297, "symmetry_number": 24, "searched": {"relaxations by the learned potential": 264, "constitutions ranked by DFT": 12, "forms that DFT began to relax": 9}, "other_forms": [{"form": "[Hg(H₂O)₇]²⁺", "spin": "singlet", "shape": "capped octahedral", "donors": {"H₂O": 7}, "free_energy_above_it_with_no_outer_waters_kJ_per_mol": {"ωB97M-V": 3.3, "PBE0-D3(BJ)": 9.0, "r²SCAN-D4": 0.2, "LC-ωPBE-D3(BJ)": 9.9}}, {"form": "[Hg(H₂O)₅]²⁺", "spin": "singlet", "shape": "trigonal bipyramidal", "donors": {"H₂O": 5}, "free_energy_above_it_with_no_outer_waters_kJ_per_mol": {"ωB97M-V": 6.7, "PBE0-D3(BJ)": 5.3, "r²SCAN-D4": 10.8, "LC-ωPBE-D3(BJ)": 2.3}}], "forms_compared_with_outer_waters": {"about": "Each is from its own search, and as DFT left it. Their free energies are by ωB97M-V and the learned potential's vibrations, and are unsure by about 10 kJ/mol. ", "forms": [{"form": "[Hg(H₂O)₆]²⁺", "spin": "singlet", "shape": "octahedral", "donors": {"H₂O": 6}, "free_energy_kJ_per_mol": 0}, {"form": "[Hg(H₂O)₇]²⁺", "spin": "singlet", "shape": "capped octahedral", "donors": {"H₂O": 7}, "free_energy_kJ_per_mol": 2}]}, "its_clusters_with_outer_waters": [{"hydrogen_bonds_given_to_the_outer_waters": 11, "hydrogen_bonds_taken_from_them": 4, "ωB97M-V_charge_on_them_e": 0.54, "B3LYP-D4_bonds_to_the_centre_Å": {"H₂O": [2.386, 2.406, 2.412, 2.422, 2.432, 2.455]}, "ωB97M-V_chemical_potential_less_that_with_no_outer_waters_kJ_per_mol": -19.4}, {"hydrogen_bonds_given_to_the_outer_waters": 11, "hydrogen_bonds_taken_from_them": 3, "ωB97M-V_charge_on_them_e": 0.63, "B3LYP-D4_bonds_to_the_centre_Å": {"H₂O": [2.362, 2.407, 2.408, 2.448, 2.449, 2.476]}, "ωB97M-V_chemical_potential_less_that_with_no_outer_waters_kJ_per_mol": -22.4}]}, {"species": "C₆H₄N₃⁻", "spin": "singlet", "ωB97M-V_most_negative_donor's_charge_e": -0.39, "ωB97M-V_levels_eV": {"highest filled": -8.042, "lowest empty": 1.337}, "ωB97M-V_dipole_D": 9.48, "ωB97M-V_SMD_solvation_energy_kJ_per_mol": -246.2, "CCSD_T1_diagnostic": 0.0124, "B3LYP-D4_zero_point_energy_kJ_per_mol": 244.1, "symmetry_number": 2, "searched": {"relaxations by the learned potential": 176, "constitutions ranked by DFT": 1, "forms that DFT began to relax": 2}, "its_clusters_with_outer_waters": [{"hydrogen_bonds_given_to_the_outer_waters": 0, "hydrogen_bonds_taken_from_them": 5, "ωB97M-V_charge_on_them_e": -0.36, "ωB97M-V_chemical_potential_less_that_with_no_outer_waters_kJ_per_mol": -1.6}, {"hydrogen_bonds_given_to_the_outer_waters": 0, "hydrogen_bonds_taken_from_them": 5, "ωB97M-V_charge_on_them_e": -0.35, "ωB97M-V_chemical_potential_less_that_with_no_outer_waters_kJ_per_mol": -9.4}, {"hydrogen_bonds_given_to_the_outer_waters": 0, "hydrogen_bonds_taken_from_them": 4, "ωB97M-V_charge_on_them_e": -0.36, "ωB97M-V_chemical_potential_less_that_with_no_outer_waters_kJ_per_mol": -2.5}]}, {"species": "[Hg(C₆H₅N₃)(OH)(H₂O)₂]⁺", "spin": "singlet", "coordination_number": 4, "shape": "distorted seesaw", "opposite_each_other": ["OH and ring N (like atom 1) of C₆H₅N₃"], "bonds_to_the_centre": [{"donor": "ring N (like atom 1) of C₆H₅N₃", "B3LYP-D4_lengths_Å": [2.088], "ωB97M-V_bond_orders": [0.34]}, {"donor": "OH", "B3LYP-D4_lengths_Å": [2.006], "ωB97M-V_bond_orders": [0.48]}, {"donor": "H₂O", "B3LYP-D4_lengths_Å": [2.699, 2.773], "ωB97M-V_bond_orders": ["under 0.03", "under 0.03"]}], "ωB97M-V_charges_e": {"Hg": 1.37, "C₆H₅N₃": 0.26, "H₂O, on average": 0.01, "OH": -0.64}, "the_ligands'_movable_protons_are_on": {"ring N (like atom 1)": 1}, "most_positive_proton": {"on": "O", "ωB97M-V_charge_e": 0.421, "B3LYP-D4_bond_length_Å": 0.97}, "ωB97M-V_levels_eV": {"highest filled": -9.517, "lowest empty": -0.081}, "ωB97M-V_dipole_D": 11.75, "ωB97M-V_SMD_solvation_energy_kJ_per_mol": -297.4, "CCSD_T1_diagnostic": 0.0134, "B3LYP-D4_zero_point_energy_kJ_per_mol": 439.9, "symmetry_number": 1, "searched": {"relaxations by the learned potential": 220, "constitutions ranked by DFT": 32, "forms that DFT began to relax": 9}, "other_forms": [{"form": "[Hg(C₆H₅N₃)(OH)]⁺", "spin": "singlet", "shape": "linear", "donors": {"ring N (like atom 1) of C₆H₅N₃": 1, "OH": 1}, "the_ligands'_movable_protons_are_on": {"ring N (like atom 1)": 1}, "free_energy_above_it_with_no_outer_waters_kJ_per_mol": {"ωB97M-V": -11.8, "PBE0-D3(BJ)": -16.2, "r²SCAN-D4": -8.8, "LC-ωPBE-D3(BJ)": -18.4}}, {"form": "[Hg(C₆H₅N₃)(OH)(H₂O)]⁺", "spin": "singlet", "shape": "T-shaped", "donors": {"ring N (like atom 1) of C₆H₅N₃": 1, "H₂O": 1, "OH": 1}, "the_ligands'_movable_protons_are_on": {"ring N (like atom 1)": 1}, "free_energy_above_it_with_no_outer_waters_kJ_per_mol": {"ωB97M-V": -3.8, "PBE0-D3(BJ)": -6.2, "r²SCAN-D4": -2.6, "LC-ωPBE-D3(BJ)": -6.8}}], "B3LYP-D4_harmonic_wavenumbers_cm⁻¹": "12i 28 38 45 66 69 82 102 121 130 148 154 199 228 228 262 285 300 312 443 445 466 546 556 578 654 670 707 776 792 802 887 916 919 994 1014 1038 1068 1132 1147 1201 1268 1316 1335 1363 1427 1434 1484 1546 1571 1578 1651 1678 3199 3208 3218 3228 3555 3728 3764 3774 3827 3842", "B3LYP-D4_atoms_Å": "Hg 0.000 0.000 0.000; C -1.354 2.742 -0.677; C -2.706 2.435 -0.449; C -3.609 3.461 -0.675; C -3.194 4.750 -1.112; C -1.863 5.060 -1.341; C -0.948 4.020 -1.112; N 0.412 3.914 -1.216; N 0.840 2.715 -0.890; N -0.202 2.001 -0.564; H -3.012 1.443 -0.113; H -4.674 3.281 -0.513; H -3.954 5.518 -1.273; H -1.538 6.045 -1.676; O 2.719 0.530 -0.110; O 0.071 -1.919 0.581; O 0.389 -0.546 -2.614; H 1.088 4.626 -1.501; H 3.069 -0.040 -0.811; H 2.618 1.402 -0.530; H -0.228 -1.955 1.504; H 0.989 0.141 -2.947; H 0.895 -1.369 -2.700", "forms_compared_with_outer_waters": {"about": "Each is from its own search, and as DFT left it. Their free energies are by ωB97M-V and the learned potential's vibrations, and are unsure by about 10 kJ/mol. ", "forms": [{"form": "[Hg(C₆H₅N₃)(OH)(H₂O)]⁺", "spin": "singlet", "shape": "T-shaped", "donors": {"ring N (like atom 1) of C₆H₅N₃": 1, "H₂O": 1, "OH": 1}, "the_ligands'_movable_protons_are_on": {"ring N (like atom 1)": 1}, "free_energy_kJ_per_mol": 0}, {"form": "[Hg(C₆H₅N₃)(OH)(H₂O)₂]⁺", "spin": "singlet", "shape": "seesaw", "donors": {"ring N (like atom 1) of C₆H₅N₃": 1, "H₂O": 2, "OH": 1}, "the_ligands'_movable_protons_are_on": {"ring N (like atom 1)": 1}, "free_energy_kJ_per_mol": 14}]}, "its_clusters_with_outer_waters": [{"its_form_in_this_cluster": {"form": "[Hg(C₆H₅N₃)(OH)(H₂O)]⁺", "spin": "singlet", "shape": "T-shaped", "donors": {"ring N (like atom 1) of C₆H₅N₃": 1, "H₂O": 1, "OH": 1}, "the_ligands'_movable_protons_are_on": {"ring N (like atom 1)": 1}}, "hydrogen_bonds_given_to_the_outer_waters": 4, "hydrogen_bonds_taken_from_them": 2, "ωB97M-V_charge_on_them_e": 0.13, "B3LYP-D4_bonds_to_the_centre_Å": {"ring N (like atom 1) of C₆H₅N₃": [2.086], "OH": [2.015], "H₂O": [2.745]}, "ωB97M-V_chemical_potential_less_that_with_no_outer_waters_kJ_per_mol": -5.4}], "the_first_cluster's_B3LYP-D4_atoms_Å": "Hg 0.000 0.000 0.000; C -1.624 2.582 -0.727; C -2.636 2.558 0.246; C -3.542 3.606 0.212; C -3.455 4.647 -0.754; C -2.462 4.674 -1.721; C -1.544 3.611 -1.687; N -0.453 3.285 -2.444; N 0.113 2.181 -2.021; N -0.569 1.742 -0.997; H -2.697 1.755 0.982; H -4.350 3.639 0.947; H -4.198 5.448 -0.729; H -2.392 5.467 -2.466; O 2.553 1.008 0.025; O 0.291 -1.760 0.939; O 1.280 -0.728 -2.447; H 0.003 3.787 -3.257; H 3.108 0.232 0.289; H 2.767 1.180 -0.917; H 0.556 -1.552 1.864; H 1.811 0.078 -2.595; H 1.915 -1.426 -2.164; O -0.156 1.460 2.505; H 0.493 2.149 2.221; H -0.991 1.922 2.670; O 1.049 4.350 -4.440; H 1.812 4.471 -3.829; H 1.248 3.484 -4.873; O 2.970 4.236 -2.459; H 2.475 4.558 -1.657; H 3.820 4.701 -2.452; O 1.005 -4.021 -0.231; H 1.294 -4.644 0.453; H 0.723 -3.197 0.262; O 3.952 -1.243 0.644; H 3.704 -1.809 -0.127; H 4.916 -1.159 0.599; O 2.965 -2.682 -1.477; H 3.506 -3.223 -2.071; H 2.305 -3.299 -1.058; O -1.078 1.074 -5.105; H -1.223 0.340 -4.455; H -1.410 0.731 -5.948; O 3.066 1.507 -2.736; H 3.058 2.493 -2.635; H 3.984 1.275 -2.945; O 1.596 1.765 -5.265; H 0.670 1.436 -5.176; H 2.043 1.541 -4.425; O 1.806 3.073 1.520; H 2.478 3.311 2.177; H 2.194 2.322 0.991; O -1.298 -0.930 -3.259; H -1.830 -0.641 -2.503; H -0.362 -0.900 -2.940; O 1.571 5.090 -0.308; H 0.631 5.227 -0.497; H 1.600 4.374 0.375; O 0.960 -0.835 3.499; H 0.440 -1.208 4.227; H 0.520 0.020 3.281"}], "run_times": ["a search by a learned potential (OrbMol-v2, with a cheap continuum), with single points by B3LYP-D4 in C-PCM water in PySCF, 3 runs (3 to 19 atoms): 18 to 191 s each on 8 vCPUs (AMD EPYC).", "relaxation of the likeliest forms by B3LYP-D4 in C-PCM water, in PySCF, 3 runs (19 to 22 atoms): 217 to 479 s each on 8 vCPUs (AMD EPYC, Intel Xeon).", "a search by a learned potential (OrbMol-v2, with a cheap continuum), with single points and forces by B3LYP-D4 in C-PCM water in PySCF (22 atoms): 355 s on 8 vCPUs (AMD EPYC).", "relaxation of the likeliest forms by B3LYP-D4 in C-PCM water, in PySCF, 2 runs (3 to 13 atoms): 17 to 59 s each on 4 vCPUs (AMD EPYC).", "vibrations by B3LYP-D4 in C-PCM water, in PySCF, 2 runs (3 to 13 atoms): 5 to 371 s each on 4 vCPUs (AMD EPYC).", "def2-TZVPD single points in PySCF, in four functionals in SMD water, and in ωB97M-V also in C-PCM and a vacuum, 12 runs (3 to 23 atoms): 11 to 1,054 s each on 4 vCPUs (AMD EPYC, Intel Xeon).", "vibrations by B3LYP-D4 in C-PCM water, in PySCF, 7 runs (16 to 23 atoms): 173 to 713 s each on 16 vCPUs (AMD EPYC, Intel Xeon).", "a search of outer waters by a learned potential (OrbMol-v2, with a cheap continuum), 10 runs (49 to 62 atoms): 606 to 2,189 s each on 32 vCPUs (AMD EPYC, Intel Xeon).", "relaxation with outer waters by B3LYP-D4 in C-PCM water, in PySCF, 9 runs (49 to 59 atoms): 421 to 1,059 s each on 16 vCPUs (AMD EPYC, Intel Xeon).", "def2-TZVPD single points in PySCF, in three functionals in SMD water, 5 runs (53 to 62 atoms): 570 to 1,410 s each on 32 vCPUs (AMD EPYC, Intel Xeon).", "def2-TZVPD single points in PySCF, in three functionals in SMD water, 5 runs (49 to 55 atoms): 663 to 1,206 s each on 16 vCPUs (AMD EPYC, Intel Xeon).", "vibrations with outer waters by B3LYP-D4 in C-PCM water, in PySCF, 13 runs (49 to 62 atoms): 1,008 to 4,839 s each on 32 vCPUs (AMD EPYC, Intel Xeon).", "a search by a learned potential (OrbMol-v2, with a cheap continuum), with single points and forces by B3LYP-D4 in C-PCM water in PySCF (29 atoms): 718 s on 16 vCPUs (AMD EPYC).", "relaxation of the likeliest forms by B3LYP-D4 in C-PCM water, in PySCF (29 atoms): 1,028 s on 16 vCPUs (Intel Xeon).", "a search for forms with more bound waters by a learned potential (OrbMol-v2, with a cheap continuum), with single points by B3LYP-D4 in C-PCM water in PySCF (29 atoms): 231 s on 8 vCPUs (Intel Xeon).", "relaxation with outer waters by B3LYP-D4 in C-PCM water, in PySCF (62 atoms): 1,370 s on 32 vCPUs (AMD EPYC)."]}